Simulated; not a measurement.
{"material": "amorphous Al₆₅Ti₁₉Sr₁₆ oxide", "nominal_atomic_percent": {"Al": 25.84, "O": 60.24, "Sr": 6.36, "Ti": 7.55}, "how_its_cells_were_made": "The learned potential PET-MAD-S 1.6 cooled 6 melts of about 101 atoms (starting temperature 3100 to 3500 K) at 68 to 76 K/ps, with its pressure corrected to DFT's, to 45% of their starting temperature, and then to 300 K in a few ps. VASP, in r²SCAN+rVV10 without spin, then relaxed each glass's atoms and volume at 0 K. Springs kept the hot anions from pairing. So fast a quench leaves more disorder than a real glass has, and the composition may really crystallise or unmix.", "cell": "Number 4 of 6. One cell's values scatter about the glass's.", "atoms_in_the_cell": {"Al": 26, "O": 60, "Sr": 7, "Ti": 7}, "structure": {"method": "A learned potential's quench, last relaxed in r²SCAN+rVV10 by our DFT code.", "cubic_cell_side_angstrom": 10.743, "positions_angstrom": {"Al": [[7.4, 4.11, 10.73], [10.3, 10.29, 8.23], [9.26, 7.63, 1.82], [5.59, 4.78, 7.33], [4.83, 5.86, 4.5], [5.26, 10.66, 10.37], [1.77, 10.09, 5.62], [6.92, 8.42, 0.34], [5.77, 10.3, 3.01], [8.39, 3.17, 2.47], [10.08, 2.51, 9.89], [1.92, 7.18, 4.4], [6.84, 7.25, 5.78], [9.19, 3.45, 5.6], [4.39, 2.99, 5.08], [0.82, 9.37, 2.66], [1.29, 6.48, 0.19], [4.91, 2.64, 9.44], [3.6, 10.61, 7.98], [0.29, 4.95, 8.22], [5.7, 5.78, 9.85], [8.32, 6.05, 7.99], [7.49, 5.98, 2.81], [9.65, 7.75, 9.71], [9.54, 6.33, 4.99], [7.31, 9.12, 8.06]], "O": [[9.19, 6.3, 3.24], [6.63, 9.78, 9.59], [5.49, 1.63, 0.15], [2.06, 0.07, 8.83], [2.23, 7.85, 10.39], [0.13, 8.95, 9.21], [3.17, 3.02, 9.27], [0.42, 10.52, 6.68], [1.81, 7.93, 2.83], [1.08, 10.27, 1.15], [4.84, 0.85, 8.73], [8.64, 10.14, 7.59], [3.67, 9.99, 10.74], [6.82, 2.26, 2.5], [4.59, 5.96, 2.71], [4.89, 9.24, 4.06], [2.98, 5.74, 4.49], [10.3, 3.38, 8.4], [8.71, 8.67, 0.24], [7.48, 5.33, 9.48], [9.63, 2.02, 2.33], [5.64, 7.31, 10.6], [1.11, 10.45, 4.03], [0.12, 3.15, 5.3], [9.99, 0.86, 9.38], [4.99, 4.5, 5.72], [4.11, 8.97, 7.75], [8.58, 7.64, 5.62], [0.53, 6.3, 4.98], [6.43, 8.92, 6.5], [10.0, 6.29, 8.59], [7.27, 0.08, 3.82], [2.49, 5.49, 1.02], [5.59, 4.14, 10.68], [4.54, 0.81, 2.64], [6.61, 6.23, 4.3], [6.85, 5.98, 7.03], [8.41, 2.72, 10.47], [4.61, 5.62, 8.51], [8.11, 7.71, 8.66], [3.27, 3.11, 1.31], [8.38, 1.87, 5.94], [1.39, 5.27, 9.61], [4.82, 7.15, 5.76], [2.41, 8.41, 5.59], [7.43, 7.4, 1.81], [7.79, 4.62, 1.64], [8.15, 3.59, 4.17], [1.52, 4.87, 7.0], [0.75, 2.85, 0.16], [5.62, 1.79, 5.32], [3.23, 0.12, 6.25], [5.92, 3.25, 8.11], [9.85, 9.04, 2.72], [2.71, 2.95, 5.46], [6.11, 9.79, 1.31], [1.56, 4.17, 3.24], [9.17, 5.06, 6.33], [10.38, 6.91, 0.55], [4.48, 3.46, 3.39]], "Sr": [[2.78, 6.95, 7.92], [8.78, 0.2, 1.07], [1.22, 1.85, 2.62], [9.2, 9.94, 5.12], [3.99, 7.98, 1.54], [7.58, 1.51, 8.21], [1.5, 2.1, 7.38]], "Ti": [[1.49, 4.36, 5.17], [4.53, 8.93, 5.89], [3.19, 4.71, 2.58], [5.01, 2.31, 1.9], [1.89, 9.71, 10.32], [7.16, 1.81, 4.49], [2.25, 3.79, 10.6]]}}, "density": {"method": "The volume that VASP's r²SCAN+rVV10 gave after the learned potential's quench.", "known_error": "It was 4% from the measured density (root mean square) in 45 oxide glasses and dense films.", "g_per_cm3": 3.5}, "thermal_conductivity": {"method": "Calculated by the harmonic theory of Allen and Feldman, in r²SCAN+rVV10 without spin, by our plane-wave PAW DFT code. That relaxed the cell's atoms again at its volume, to 0.003 eV/Å, and found its force constants by perturbation theory, at 500 eV and Γ. They were interpolated to 4×4×4 wavevectors, with the long-ranged forces of the Born charges. A mode's diffusivity sums its couplings to the others by the heat flux, and we gave that sum's delta function a Gaussian's standard deviation of 1.3 meV, which is four spacings of the lower half of the modes. The modes have Bose–Einstein statistics, and the structure is frozen at every temperature. Anharmonicity, the long free paths of sound waves, any electrons' heat and a film's interfaces are left out.", "known_error": "It usually reads low, and it failed its check on films. For about 55 bulk oxide glasses at room temperature, it gave a median 0.8 of the measured value, and 0.65 to 1.1 for eight in ten. About a quarter of those were measured as diffusivities, which we multiplied by our own heat capacities. For 19 oxide and nitride films the median was 0.8 too, but that range was 0.5 to 1.6, and it predicted the changes between one laboratory's films no better than assuming none. In–Zn and In–Ga–Zn oxides read 0.45 to 0.75, and no oxide of Hf or Zr could be checked. Other temperatures are nearly unchecked, and the cold values can be much lower still, as Si₃N₄'s was at 100 K.", "at_300_k_w_per_m_k": 1.07, "along_x_y_and_z_at_300_k_w_per_m_k": [1.13, 1.01, 1.08], "by_temperature_w_per_m_k": {"100 K": 0.465, "150 K": 0.694, "200 K": 0.862, "250 K": 0.984, "300 K": 1.07, "400 K": 1.19, "500 K": 1.25, "600 K": 1.29}}, "dielectric_response": {"method": "Perturbation theory in r²SCAN+rVV10 by our DFT code, on a shifted 2×2×2 mesh, with the ions' part from the harmonic modes at Γ. One soft mode can dominate that part in a cell.", "known_error": "These weren't themselves checked against measurements. In 356 oxide cells both constants were a median 2% above those of a method in VASP, whose static constant erred by about 25% against measured oxides. That one was 1.6 to 1.8 times too high for five of nine films with much La or Zr, and only 0.4 to 0.6 of the four highest measured constants, those of Nb₂O₅, SrTa₂O₆, LaLuO₃ and a bismuth borate.", "electronic_dielectric_constant": 3.17, "static_dielectric_constant": 10.8, "mean_born_charges_e": {"Al": 2.77, "O": -1.97, "Sr": 2.52, "Ti": 4.11}}, "run_times": ["r²SCAN+rVV10 relaxation, perturbation theory with a field and Allen–Feldman sums in our DFT code (100 atoms): 429 s on 16 vCPUs (AMD EPYC)."]}